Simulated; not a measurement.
{"step": "HCl* + O* → OH* + Cl*", "face": "C49-TiSi₂(021)", "about": "Part of a network of reactions for the thermal atomic layer deposition of TiSi2 on itself. The slab was cut from the crystal at rev-vdW-DF2's lattice (a = 3.537, b = 13.585, c = 3.572 Å), and is 8.6 Å thick, with its lowest 56% of atoms held and Si outermost. In rev-vdW-DF2 it had the lowest surface energy, by only 0.1%, of 34 endings of 9 low-index faces that aren't polar, each in its smallest cell, at chemical potentials midway between those of the film's equilibria with its two neighbouring solids. In rev-vdW-DF2's tests of this slab with Cl, CO and an adatom, a finer k-mesh than the energies' moved an energy of adsorption by up to 0.010 eV (0.7%), a wider cell (where the site was the same) by 0.01 eV (0.8%), and more held layers by 0.04 eV (3.3%), where the percentages are of those energies' mean size. By rev-vdW-DF2's static energies this ending would take up more Si even at the film's Si-poor limit, so a lone fragment here binds to a face that would probably be partly covered. The solid TiSi2 of a cycle's reactions is the usual form, against which this one's static energy is -0.015 eV an atom in rev-vdW-DF2. The film is taken to be this form of the crystal, though it may grow in another, or be amorphous.", "method": "Plane-wave PAW DFT in our DFT code. rev-vdW-DF2 made the structures and vibrations, from starts that learned potentials proposed, and r²SCAN+rVV10, optB88-vdW and RPBE are single points on those structures. optB88-vdW is close kin to rev-vdW-DF2, so their agreement shows little, and RPBE has no dispersion, so it binds large fragments too weakly. A star marks what is adsorbed. Each fragment is alone in its cell on a clean face, where a film that grows is crowded and rough. Energies are electronic, with no zero-point energy unless they say so. The slab is Ti30Si60, with its lowest 50 atoms held, in a cell of 1.36 nm² by 25 Å, with a dipole correction. Its k-mesh is 2×2 shifted for structures and 3×3 for energies, which are extrapolated from a Gaussian smearing of 0.2 eV. Each energy had a search for lower electronic states. rev-vdW-DF2's also tested for a magnet, and the other methods have spin only where it found one. Wavenumbers are with the slab held still, so by the reduced mass the stretch of a bond to one of its atoms is too low, by up to about half where that atom is much the lighter. Reactants and products are each at their lowest found, and apart, from runs that aren't among those timed here. Atoms count as bonded within 1.22 times the sum of their covalent radii plus 0.1 Å, and hollows of different stacking aren't told apart.", "search": "The learned potential PET-MAD began 18 scans and 40 guesses with the bonds half made, and refined the lowest, which it also tried at 24 other places. Another learned potential climbed from 32 copies of the lowest tops. DFT tried 4 of the lowest paths, and a lower one may exist. Moves between sites and conformers are taken to be faster than the step. One calculator jumped between all these structures, which is the likely cause of any warning on its trajectory's energy.", "known_errors": ["Against 15 barriers of small molecules on Ru, Rh, Ir and NiAl, derived from measurements (three are those of functionals that match molecular beams, one of them RPBE), the mean absolute error was 0.41 eV (46% of the mean size) in rev-vdW-DF2, 0.50 (55%) in r²SCAN+rVV10, 0.35 (39%) in optB88-vdW and 0.16 (18%) in RPBE. On average rev-vdW-DF2 put the 7 from the gas 0.56 eV (77%) too low, the 5 splittings on the surface 0.29 eV (31%) too low and the 3 recombinations 0.28 eV (22%) too high. In rev-vdW-DF2, 29 differences between them of over 0.2 eV (0.87 on average) were 58% off, and 86% had the right sign. So rev-vdW-DF2 missed our pass mark (0.2 eV and 25%, with differences under 50% off and 85% right in sign). RPBE met it. Trends between faces are barely tested. No measured case had a halogen, a precursor or a large ligand, or was on Mo or a silicide.", "A random 162 steps were searched again on PET-MAD alone, about three times as hard and from another seed. In rev-vdW-DF2 its top was over 0.1 eV lower (about 14% of a typical barrier) in 24, and that much higher in 11. Only 10 of the lower ones were converged saddles that lead to the products, and those were at most 0.5 eV lower.", "As a test of the program alone, VASP made r²SCAN+rVV10 single points on the same structures for 1099 steps of smaller fragments without spin. Its barriers differed from our DFT code's by a mean 0.004 eV (0.6% of their mean size), and by at most 0.03."], "outcome": "The top is a saddle that was converged on DFT's forces, with a negative curvature along its mode. DFT relaxations from its two sides gave the structures before and after it. Those could stop at 0.05 eV/Å, so either may be a shelf and no true minimum.", "top_above_the_reactants_eV": {"rev-vdW-DF2": -0.03, "r²SCAN+rVV10": -0.1, "optB88-vdW": 0.01, "RPBE": 0.08, "range": "0.18 eV, of values near zero (0.11 eV without RPBE)"}, "reaction_energy_eV": {"rev-vdW-DF2": -1.26, "r²SCAN+rVV10": -1.54, "optB88-vdW": -1.16, "RPBE": -1.04, "range": "0.50 eV, 40% of their mean size (0.38 eV without RPBE)", "signs": "agree"}, "rates": {"about": "By transition-state theory, at kT/h over the highest in free energy of the top and the two sides, with no tunnelling, diffusion or count of equivalent paths. Where two fragments meet, a constant is per site, and is to be multiplied by both coverages. The adsorbate's atoms vibrate harmonically on a rigid slab, with imaginary modes and those under 50 cm⁻¹ raised to that, which understates the entropy of what is loosely bound.", "°C": [200, 300, 400], "forward": {"rev-vdW-DF2_zero_point_change_to_the_top_eV": -0.01, "rev-vdW-DF2_prefactor_over_the_top_at_300_°C_per_s": "5.7e+11", "log10_rate_constant_per_s": {"rev-vdW-DF2": [12.2, 12.1, 12.0], "r²SCAN+rVV10": [13.0, 12.7, 12.5], "optB88-vdW": [11.8, 11.8, 11.7], "RPBE": [11.1, 11.2, 11.2], "range": [1.9, 1.5, 1.3], "range_without_RPBE": [1.2, 0.9, 0.8]}}, "backward": {"rev-vdW-DF2_zero_point_change_to_the_top_eV": -0.13, "rev-vdW-DF2_prefactor_over_the_top_at_300_°C_per_s": "9.4e+12", "log10_rate_constant_per_s": {"rev-vdW-DF2": [1.2, 3.3, 4.7], "r²SCAN+rVV10": [-1.0, 1.4, 3.2], "optB88-vdW": [1.9, 3.8, 5.2], "RPBE": [2.4, 4.3, 5.6], "range": [3.4, 2.9, 2.4], "range_without_RPBE": [2.9, 2.4, 2.0]}}}, "in_rev-vdW-DF2": {"apart": {"HCl*": "no bond to the slab", "O*": "O to 1 Si and 2 Ti", "Cl*": "Cl to 1 Si and 1 Ti", "OH*": "O to 1 Si and 1 Ti"}, "along_the_path": {"before": {"eV_against_the_top_on_the_structures_mesh": -0.05, "parting_Cl1–H2_Å": 1.33, "forming_H2–O3_Å": 1.71, "bonded": "O to 1 Si and 1 Ti"}, "top": {"eV_against_the_top_on_the_structures_mesh": 0.0, "parting_Cl1–H2_Å": 1.42, "forming_H2–O3_Å": 1.44, "bonded": "O to 1 Si and 1 Ti"}, "after": {"eV_against_the_top_on_the_structures_mesh": -1.19, "parting_Cl1–H2_Å": 2.62, "forming_H2–O3_Å": 0.98, "bonded": "Cl to 1 Si and 1 Ti; O to 1 Si and 1 Ti"}}, "at_the_top": {"bonds_to_the_slab_Å": {"O3–Si(s)": [1.68], "O3–Ti(s)": [2.01]}, "own_bonds_Å": {"Cl1–H2": 1.42}, "bader_charge_e": -1.45, "bader_charges_e": {"Cl1": -0.5, "H2": 0.45, "O3": -1.39}, "work_function_eV": {"clean": 4.95, "with_it": 5.23}, "d_band_centre_of_the_bonded_atoms_when_clean_eV": 1.01, "largest_move_of_a_slab_atom_Å": 0.19, "wavenumbers_cm-1": "125i 48 89 232 343 557 836 903 1274", "structure_Å": "Cl1 0.00 0.00 2.19; H2 -1.08 0.59 1.48; O3 -2.07 1.17 0.62; Ti(s) -1.29 2.21 -0.91; Si(s) -3.02 0.20 -0.37"}}, "notes": ["In rev-vdW-DF2, r²SCAN+rVV10 the top lies below the reactants or the products, so the barrier is only the rise to the higher of those."], "run_times": ["a search for a fragment's poses with the learned potential PET-MAD (92 atoms): 270 s on 16 vCPUs (Intel Xeon).", "a search for a step's saddles with the learned potential PET-MAD (93 atoms): 1,645 s on 16 vCPUs (AMD EPYC).", "rev-vdW-DF2 search for a saddle and its ends in our DFT code, with the learned potential PET-MAD choosing the steps, 2 runs (93 atoms): 1,123 to 1,483 s each on 16 vCPUs (AMD EPYC, Intel Xeon).", "rev-vdW-DF2 relaxation of a slab in our DFT code (90 atoms): 52 s on 16 vCPUs (Intel Xeon).", "rev-vdW-DF2 single point on a slab in our DFT code, with a search for lower electronic states, 3 runs (90 to 93 atoms): 31 to 288 s each on 16 vCPUs (AMD EPYC, Intel Xeon).", "r²SCAN+rVV10 single point on a slab in our DFT code, with a search for lower electronic states, 2 runs (90 to 93 atoms): 119 to 140 s each on 16 vCPUs (AMD EPYC).", "optB88-vdW single point on a slab in our DFT code, with a search for lower electronic states, 2 runs (90 to 93 atoms): 33 to 109 s each on 16 vCPUs (AMD EPYC, Intel Xeon).", "RPBE single point on a slab in our DFT code, with a search for lower electronic states, 2 runs (90 to 93 atoms): 32 to 44 s each on 16 vCPUs (AMD EPYC).", "searches for saddles and their ends with a learned potential, and not DFT (93 atoms): 24 s on one shared H100.", "rev-vdW-DF2 force constants of an adsorbate by finite differences in our DFT code (93 atoms): 335 s on 16 vCPUs (AMD EPYC)."]}